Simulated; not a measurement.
{"material": "amorphous Zr₀.₆Ba₀.₄O₁.₁₆N₀.₂₉ on GaN", "family": "amorphous insulators on GaN and silicon carbide", "design": {"channel": "GaN", "host": "Zr", "guest": "Ba", "share": 0.4, "nitrogen": 0.2}, "what": "one periodic stack of amorphous Zr₀.₆Ba₀.₄O₁.₁₆N₀.₂₉ and GaN(0001), with two interfaces", "formula": "Ba17Ga120Zr25H18N134O55", "method": "Quenched from the melt with the learned potential PET-MAD, and partly relaxed in r²SCAN with the channel's inner planes held. The barriers use this stack's line-up, HSE06 edges for the channel, and dielectric-dependent PBE0 edges for the vibrating glass. The channel is two mirrored halves, whose backs are capped with hydrogen and face each other across a gap.", "check_against_measurements": {"summary": "Barriers for holes were compared with 18 photoemission values from three groups, mostly of simple oxides on GaN. A change of insulator within one group's values was 0.63 eV off, against 1.03 eV for predicting no change, but among the metal oxides alone it was hardly better than predicting no change. Barriers for electrons failed the same check (1.6 eV off, no better than no change), and oxynitrides, the interface's own dipole and the other properties are unchecked.", "properties": {"barrier for holes": {"bar": "missed, with an error in a change of 0.63 eV, where 0.5 was allowed and predicting no change gives 1.03", "least_change_taken_as_resolved": "0.65 eV"}}, "failed": {"barrier for electrons": "an error in a change of 1.63 eV, against a bar of 0.50 and 1.60 for predicting no change"}}, "known_limit": "Against 12 measured cases on GaN and SiC, ten of this method's conduction edges were within about 0.8 eV, as often high as low. MgO's was about 3 eV too low, and that of an oxide of Al and Ti 1.5 eV too high. So a change in the barrier for electrons between insulators was no better than predicting none.", "caveats": ["By our own rule, a cell is partly crystallised if its cations' strongest Bragg peak is over half a perfect crystal's. Glassy ones have 0.15 to 0.4 of it, and some lie between.", "The hybrid's gaps of these glasses can miss those of real films by about 2 eV either way. Silica's is 9.9 eV against a measured 8.9 (Afanas'ev and Stesmans, 2000), and MgO's barriers on GaN are 2.3 eV for holes and 0.1 for electrons, against a measured 1.2 and 2.8 (Supardan and colleagues, 2019)."], "against_photoemission": "This very pair wasn't compared. In the check's ZrO₂ on GaN, the insulator's conduction edge over the channel's valence edge is 0.32 eV below one group's measured value, and the barrier for holes is 0.75 eV above one group's measured value. Nitrogen moves the valence edge, and this design may miss by another amount.", "quench_ps": 13.8, "partly_crystallised": false, "strongest_bragg_peak_of_the_cations": 0.314, "barriers_ev": {"electrons": 0.853, "holes": 0.226}, "r2scan_gap_at_one_k_point_ev": 1.127, "largest_force_left_ev_angstrom": 0.214, "structure_from_learned_potential": {"lattice_angstrom": [[9.567, 5.524, 0.0], [-9.567, 5.524, 0.0], [0.0, 0.0, 49.45]], "sites_fractional": [["Ga", 0.9959, 0.4931, 0.569], ["Ga", 0.1551, 0.8273, 0.5694], ["Ga", 0.001, 0.9987, 0.5669], ["Ga", 0.1696, 0.3282, 0.5662], ["Ga", 0.3209, 0.6635, 0.5711], ["Ga", 0.3367, 0.1661, 0.569], ["Ga", 0.4961, 0.5045, 0.5653], ["Ga", 0.6686, 0.829, 0.5683], ["Ga", 0.5058, 0.994, 0.572], ["Ga", 0.6624, 0.3319, 0.5658], ["Ga", 0.8284, 0.6582, 0.5639], ["Ga", 0.8309, 0.168, 0.5571], ["N", 0.157, 0.6629, 0.555], ["N", 0.3342, 0.9946, 0.5579], ["N", 0.1694, 0.1614, 0.5542], ["N", 0.328, 0.5018, 0.5542], ["N", 0.4976, 0.8257, 0.5565], ["N", 0.497, 0.3341, 0.554], ["N", 0.6656, 0.6656, 0.5529], ["N", 0.8322, 0.9997, 0.5542], ["N", 0.661, 0.1643, 0.5539], ["N", 0.8324, 0.4927, 0.5534], ["N", 0.9939, 0.8304, 0.5535], ["N", 0.0024, 0.3321, 0.5533], ["Ga", 0.166, 0.6666, 0.5158], ["Ga", 0.3334, 0.9987, 0.5167], ["Ga", 0.1677, 0.166, 0.5149], ["Ga", 0.3328, 0.5017, 0.515], ["Ga", 0.4988, 0.8316, 0.5165], ["Ga", 0.4987, 0.3333, 0.5147], ["Ga", 0.6663, 0.6667, 0.5141], ["Ga", 0.8331, 0.9967, 0.5139], ["Ga", 0.6622, 0.1657, 0.5139], ["Ga", 0.8341, 0.4989, 0.5144], ["Ga", 0.0004, 0.833, 0.5146], ["Ga", 0.0034, 0.3367, 0.5137], ["N", 0.0, 0.5, 0.5019], ["N", 0.1667, 0.8333, 0.5019], ["N", 0.0, 0.0, 0.5019], ["N", 0.1667, 0.3333, 0.5019], ["N", 0.3333, 0.6667, 0.5019], ["N", 0.3333, 0.1667, 0.5019], ["N", 0.5, 0.5, 0.5019], ["N", 0.6667, 0.8333, 0.5019], ["N", 0.5, 0.0, 0.5019], ["N", 0.6667, 0.3333, 0.5019], ["N", 0.8333, 0.6667, 0.5019], ["N", 0.8333, 0.1667, 0.5019], ["Ga", 0.0, 0.5, 0.4624], ["Ga", 0.1667, 0.8333, 0.4624], ["Ga", 0.0, 0.0, 0.4624], ["Ga", 0.1667, 0.3333, 0.4624], ["Ga", 0.3333, 0.6667, 0.4624], ["Ga", 0.3333, 0.1667, 0.4624], ["Ga", 0.5, 0.5, 0.4624], ["Ga", 0.6667, 0.8333, 0.4624], ["Ga", 0.5, 0.0, 0.4624], ["Ga", 0.6667, 0.3333, 0.4624], ["Ga", 0.8333, 0.6667, 0.4624], ["Ga", 0.8333, 0.1667, 0.4624], ["N", 0.1667, 0.6667, 0.4494], ["N", 0.3333, 1.0, 0.4494], ["N", 0.1667, 0.1667, 0.4494], ["N", 0.3333, 0.5, 0.4494], ["N", 0.5, 0.8333, 0.4494], ["N", 0.5, 0.3333, 0.4494], ["N", 0.6667, 0.6667, 0.4494], ["N", 0.8333, 1.0, 0.4494], ["N", 0.6667, 0.1667, 0.4494], ["N", 0.8333, 0.5, 0.4494], ["N", 0.0, 0.8333, 0.4494], ["N", 1.0, 0.3333, 0.4494], ["Ga", 0.1667, 0.6667, 0.4098], ["Ga", 0.3333, 1.0, 0.4098], ["Ga", 0.1667, 0.1667, 0.4098], ["Ga", 0.3333, 0.5, 0.4098], ["Ga", 0.5, 0.8333, 0.4098], ["Ga", 0.5, 0.3333, 0.4098], ["Ga", 0.6667, 0.6667, 0.4098], ["Ga", 0.8333, 1.0, 0.4098], ["Ga", 0.6667, 0.1667, 0.4098], ["Ga", 0.8333, 0.5, 0.4098], ["Ga", 0.0, 0.8333, 0.4098], ["Ga", 1.0, 0.3333, 0.4098], ["N", 0.0, 0.5, 0.3969], ["N", 0.1667, 0.8333, 0.3969], ["N", 0.0, 0.0, 0.3969], ["N", 0.1667, 0.3333, 0.3969], ["N", 0.3333, 0.6667, 0.3969], ["N", 0.3333, 0.1667, 0.3969], ["N", 0.5, 0.5, 0.3969], ["N", 0.6667, 0.8333, 0.3969], ["N", 0.5, 0.0, 0.3969], ["N", 0.6667, 0.3333, 0.3969], ["N", 0.8333, 0.6667, 0.3969], ["N", 0.8333, 0.1667, 0.3969], ["Ga", 0.0, 0.5, 0.3573], ["Ga", 0.1667, 0.8333, 0.3573], ["Ga", 0.0, 0.0, 0.3573], ["Ga", 0.1667, 0.3333, 0.3573], ["Ga", 0.3333, 0.6667, 0.3573], ["Ga", 0.3333, 0.1667, 0.3573], ["Ga", 0.5, 0.5, 0.3573], ["Ga", 0.6667, 0.8333, 0.3573], ["Ga", 0.5, 0.0, 0.3573], ["Ga", 0.6667, 0.3333, 0.3573], ["Ga", 0.8333, 0.6667, 0.3573], ["Ga", 0.8333, 0.1667, 0.3573], ["N", 0.1667, 0.6667, 0.3444], ["N", 0.3333, 1.0, 0.3444], ["N", 0.1667, 0.1667, 0.3444], ["N", 0.3333, 0.5, 0.3444], ["N", 0.5, 0.8333, 0.3444], ["N", 0.5, 0.3333, 0.3444], ["N", 0.6667, 0.6667, 0.3444], ["N", 0.8333, 1.0, 0.3444], ["N", 0.6667, 0.1667, 0.3444], ["N", 0.8333, 0.5, 0.3444], ["N", 0.0, 0.8333, 0.3444], ["N", 1.0, 0.3333, 0.3444], ["H", 0.3333, 1.0, 0.3237], ["H", 0.1667, 0.1667, 0.3237], ["H", 0.3333, 0.5, 0.3237], ["H", 0.5, 0.8333, 0.3237], ["H", 0.6667, 0.6667, 0.3237], ["H", 0.6667, 0.1667, 0.3237], ["H", 0.8333, 0.5, 0.3237], ["H", 0.0, 0.8333, 0.3237], ["H", 1.0, 0.3333, 0.3237], ["Ga", 0.979, 0.4676, 0.9992], ["Ga", 0.175, 0.8418, 0.0001], ["Ga", 0.9984, 0.0086, 0.9987], ["Ga", 0.1759, 0.3375, 0.0001], ["Ga", 0.3322, 0.6662, 0.0072], ["Ga", 0.3253, 0.1527, 0.9967], ["Ga", 0.5111, 0.5077, 0.9966], ["Ga", 0.6725, 0.8342, 0.0101], ["Ga", 0.5083, 0.0127, 0.9987], ["Ga", 0.6616, 0.339, 0.0004], ["Ga", 0.8542, 0.6762, 0.9976], ["Ga", 0.8409, 0.1849, 0.001], ["N", 0.1578, 0.6578, 0.0085], ["N", 0.3424, 0.0016, 0.0139], ["N", 0.1693, 0.1677, 0.012], ["N", 0.3446, 0.5057, 0.0122], ["N", 0.5024, 0.8372, 0.0107], ["N", 0.4887, 0.3312, 0.0112], ["N", 0.6786, 0.6687, 0.0127], ["N", 0.8326, 0.0095, 0.0133], ["N", 0.6699, 0.1743, 0.0135], ["N", 0.8358, 0.5025, 0.0129], ["N", 0.0086, 0.8449, 0.0126], ["N", 0.0129, 0.3333, 0.0163], ["Ga", 0.1624, 0.6654, 0.0529], ["Ga", 0.3348, 0.0019, 0.0528], ["Ga", 0.1679, 0.1666, 0.0519], ["Ga", 0.3346, 0.4973, 0.053], ["Ga", 0.4998, 0.8362, 0.0543], ["Ga", 0.4972, 0.3317, 0.0515], ["Ga", 0.6679, 0.6623, 0.0532], ["Ga", 0.8377, 0.0051, 0.0538], ["Ga", 0.6672, 0.1681, 0.0528], ["Ga", 0.8334, 0.5002, 0.0525], ["Ga", 0.0003, 0.8349, 0.0522], ["Ga", 0.002, 0.3337, 0.0543], ["N", 0.0, 0.5, 0.0655], ["N", 0.1667, 0.8333, 0.0655], ["N", 0.0, 0.0, 0.0655], ["N", 0.1667, 0.3333, 0.0655], ["N", 0.3333, 0.6667, 0.0655], ["N", 0.3333, 0.1667, 0.0655], ["N", 0.5, 0.5, 0.0655], ["N", 0.6667, 0.8333, 0.0655], ["N", 0.5, 0.0, 0.0655], ["N", 0.6667, 0.3333, 0.0655], ["N", 0.8333, 0.6667, 0.0655], ["N", 0.8333, 0.1667, 0.0655], ["Ga", 0.0, 0.5, 0.105], ["Ga", 0.1667, 0.8333, 0.105], ["Ga", 0.0, 0.0, 0.105], ["Ga", 0.1667, 0.3333, 0.105], ["Ga", 0.3333, 0.6667, 0.105], ["Ga", 0.3333, 0.1667, 0.105], ["Ga", 0.5, 0.5, 0.105], ["Ga", 0.6667, 0.8333, 0.105], ["Ga", 0.5, 0.0, 0.105], ["Ga", 0.6667, 0.3333, 0.105], ["Ga", 0.8333, 0.6667, 0.105], ["Ga", 0.8333, 0.1667, 0.105], ["N", 0.1667, 0.6667, 0.118], ["N", 0.3333, 1.0, 0.118], ["N", 0.1667, 0.1667, 0.118], ["N", 0.3333, 0.5, 0.118], ["N", 0.5, 0.8333, 0.118], ["N", 0.5, 0.3333, 0.118], ["N", 0.6667, 0.6667, 0.118], ["N", 0.8333, 1.0, 0.118], ["N", 0.6667, 0.1667, 0.118], ["N", 0.8333, 0.5, 0.118], ["N", 0.0, 0.8333, 0.118], ["N", 1.0, 0.3333, 0.118], ["Ga", 0.1667, 0.6667, 0.1576], ["Ga", 0.3333, 1.0, 0.1576], ["Ga", 0.1667, 0.1667, 0.1576], ["Ga", 0.3333, 0.5, 0.1576], ["Ga", 0.5, 0.8333, 0.1576], ["Ga", 0.5, 0.3333, 0.1576], ["Ga", 0.6667, 0.6667, 0.1576], ["Ga", 0.8333, 1.0, 0.1576], ["Ga", 0.6667, 0.1667, 0.1576], ["Ga", 0.8333, 0.5, 0.1576], ["Ga", 0.0, 0.8333, 0.1576], ["Ga", 1.0, 0.3333, 0.1576], ["N", 0.0, 0.5, 0.1705], ["N", 0.1667, 0.8333, 0.1705], ["N", 0.0, 0.0, 0.1705], ["N", 0.1667, 0.3333, 0.1705], ["N", 0.3333, 0.6667, 0.1705], ["N", 0.3333, 0.1667, 0.1705], ["N", 0.5, 0.5, 0.1705], ["N", 0.6667, 0.8333, 0.1705], ["N", 0.5, 0.0, 0.1705], ["N", 0.6667, 0.3333, 0.1705], ["N", 0.8333, 0.6667, 0.1705], ["N", 0.8333, 0.1667, 0.1705], ["Ga", 0.0, 0.5, 0.2101], ["Ga", 0.1667, 0.8333, 0.2101], ["Ga", 0.0, 0.0, 0.2101], ["Ga", 0.1667, 0.3333, 0.2101], ["Ga", 0.3333, 0.6667, 0.2101], ["Ga", 0.3333, 0.1667, 0.2101], ["Ga", 0.5, 0.5, 0.2101], ["Ga", 0.6667, 0.8333, 0.2101], ["Ga", 0.5, 0.0, 0.2101], ["Ga", 0.6667, 0.3333, 0.2101], ["Ga", 0.8333, 0.6667, 0.2101], ["Ga", 0.8333, 0.1667, 0.2101], ["N", 0.1667, 0.6667, 0.223], ["N", 0.3333, 1.0, 0.223], ["N", 0.1667, 0.1667, 0.223], ["N", 0.3333, 0.5, 0.223], ["N", 0.5, 0.8333, 0.223], ["N", 0.5, 0.3333, 0.223], ["N", 0.6667, 0.6667, 0.223], ["N", 0.8333, 1.0, 0.223], ["N", 0.6667, 0.1667, 0.223], ["N", 0.8333, 0.5, 0.223], ["N", 0.0, 0.8333, 0.223], ["N", 1.0, 0.3333, 0.223], ["H", 0.3333, 1.0, 0.2437], ["H", 0.1667, 0.1667, 0.2437], ["H", 0.3333, 0.5, 0.2437], ["H", 0.5, 0.8333, 0.2437], ["H", 0.6667, 0.6667, 0.2437], ["H", 0.6667, 0.1667, 0.2437], ["H", 0.8333, 0.5, 0.2437], ["H", 0.0, 0.8333, 0.2437], ["H", 1.0, 0.3333, 0.2437], ["O", 0.1911, 0.9045, 0.9085], ["O", 0.2495, 0.57, 0.9068], ["Zr", 0.4089, 0.7311, 0.8867], ["O", 0.3842, 0.3709, 0.6567], ["Zr", 0.7146, 0.5356, 0.9429], ["N", 0.6502, 0.3592, 0.9632], ["Ba", 0.1647, 0.4126, 0.6943], ["Zr", 0.8187, 0.946, 0.6894], ["Zr", 0.9365, 0.1334, 0.7432], ["N", 0.9599, 0.4362, 0.6072], ["O", 0.0699, 0.6701, 0.8029], ["Ba", 0.6268, 0.6931, 0.7594], ["O", 0.2916, 0.9084, 0.6517], ["O", 0.7219, 0.8281, 0.6041], ["N", 0.0305, 0.0488, 0.7181], ["Zr", 0.4127, 0.3303, 0.783], ["Ba", 0.7933, 0.418, 0.7425], ["O", 0.1762, 0.5791, 0.6585], ["O", 0.6076, 0.7655, 0.8906], ["Zr", 0.3828, 0.0046, 0.9298], ["O", 0.5844, 0.4158, 0.8557], ["Zr", 0.304, 0.4537, 0.8281], ["O", 0.396, 0.1399, 0.6973], ["O", 0.9344, 0.8662, 0.9073], ["O", 0.0767, 0.2354, 0.9085], ["O", 0.7615, 0.026, 0.7246], ["Ba", 0.6476, 0.8613, 0.943], ["O", 0.9935, 0.9936, 0.6039], ["O", 0.5724, 0.0056, 0.6062], ["O", 0.5507, 0.8623, 0.7855], ["Ba", 0.868, 0.0245, 0.8812], ["Zr", 0.4805, 0.3428, 0.6891], ["O", 0.1639, 0.3117, 0.6029], ["N", 0.428, 0.8468, 0.8527], ["Zr", 0.966, 0.8068, 0.7284], ["O", 0.0472, 0.2819, 0.6535], ["O", 0.3502, 0.2913, 0.8207], ["O", 0.3299, 0.3251, 0.7162], ["O", 0.1815, 0.3522, 0.9626], ["Ba", 0.1272, 0.5068, 0.7771], ["O", 0.8075, 0.6203, 0.6012], ["O", 0.7949, 0.1159, 0.925], ["N", 0.8964, 0.6987, 0.959], ["N", 0.6556, 0.4008, 0.6571], ["O", 0.8582, 0.3196, 0.7903], ["Ba", 0.0308, 0.4161, 0.8789], ["Ba", 0.3822, 0.1099, 0.8529], ["O", 0.9294, 0.9432, 0.6565], ["Ba", 0.8044, 0.5019, 0.8198], ["O", 0.1811, 0.9084, 0.7348], ["Ba", 0.512, 0.7338, 0.6359], ["Zr", 0.1326, 0.4432, 0.6255], ["Zr", 0.2412, 0.112, 0.7247], ["O", 0.3562, 0.4716, 0.7827], ["O", 0.1092, 0.6855, 0.8643], ["Zr", 0.7817, 0.6091, 0.6813], ["Zr", 0.171, 0.7355, 0.635], ["O", 0.6135, 0.4218, 0.7771], ["Ba", 0.5343, 0.0809, 0.6522], ["Ba", 0.3453, 0.3986, 0.9215], ["N", 0.9624, 0.0186, 0.9608], ["Zr", 0.8217, 0.4811, 0.6256], ["N", 0.8964, 0.312, 0.9675], ["Ba", 0.0673, 0.9362, 0.7988], ["Ba", 0.8409, 0.0999, 0.6224], ["O", 0.498, 0.5244, 0.6025], ["Zr", 0.5055, 0.3819, 0.6237], ["Zr", 0.9926, 0.2047, 0.945], ["O", 0.9343, 0.6302, 0.7103], ["O", 0.3073, 0.9437, 0.8104], ["Zr", 0.2298, 0.7553, 0.8298], ["O", 0.682, 0.9621, 0.6656], ["O", 0.7863, 0.3288, 0.8588], ["O", 0.6516, 0.3377, 0.6034], ["O", 0.3681, 0.2008, 0.6063], ["N", 0.7839, 0.7674, 0.7064], ["N", 0.534, 0.1796, 0.9076], ["Zr", 0.6233, 0.6108, 0.8667], ["O", 0.6294, 0.5166, 0.9047], ["O", 0.5464, 0.0442, 0.9607], ["Zr", 0.5709, 0.8478, 0.8246], ["O", 0.833, 0.6896, 0.8607], ["O", 0.5519, 0.5628, 0.9598], ["O", 0.8176, 0.4282, 0.9175], ["O", 0.7086, 0.6803, 0.6509], ["Zr", 0.8732, 0.8015, 0.6241], ["Zr", 0.6726, 0.3578, 0.8866], ["N", 0.2643, 0.0501, 0.96], ["N", 0.2716, 0.6534, 0.6081], ["O", 0.6107, 0.6917, 0.8288], ["O", 0.0951, 0.8088, 0.6052], ["O", 0.3046, 0.1472, 0.7637], ["N", 0.2204, 0.8938, 0.9628], ["O", 0.1072, 0.9578, 0.8516], ["O", 0.4202, 0.8451, 0.9199], ["O", 0.9553, 0.1063, 0.7832], ["O", 0.0001, 0.3305, 0.7355], ["Ba", 0.1734, 0.1166, 0.6419], ["O", 0.3069, 0.6348, 0.8158], ["Zr", 0.903, 0.2007, 0.8123], ["Zr", 0.7103, 0.2374, 0.9424], ["Zr", 0.0295, 0.8099, 0.8778], ["N", 0.0915, 0.3372, 0.8292], ["O", 0.641, 0.473, 0.7113], ["O", 0.3923, 0.533, 0.8649], ["Zr", 0.042, 0.9025, 0.943], ["Ba", 0.4117, 0.9647, 0.7652], ["Ba", 0.1393, 0.6375, 0.9427], ["O", 0.942, 0.6616, 0.6494], ["O", 0.8815, 0.7561, 0.764], ["O", 0.7592, 0.0262, 0.8328]]}, "structure_after_r2scan": {"lattice_angstrom": [[9.567, 5.524, 0.0], [-9.567, 5.524, 0.0], [0.0, 0.0, 49.45]], "sites_fractional": [["Ga", 0.9923, 0.4927, 0.5692], ["Ga", 0.1606, 0.8314, 0.5694], ["Ga", 0.9986, 0.9969, 0.568], ["Ga", 0.168, 0.3274, 0.5662], ["Ga", 0.3174, 0.6599, 0.5721], ["Ga", 0.3353, 0.166, 0.5692], ["Ga", 0.4964, 0.5058, 0.5652], ["Ga", 0.6645, 0.8282, 0.5692], ["Ga", 0.5031, 0.9954, 0.5718], ["Ga", 0.6615, 0.3342, 0.5661], ["Ga", 0.8302, 0.6619, 0.5647], ["Ga", 0.8312, 0.169, 0.5578], ["N", 0.1563, 0.6629, 0.5554], ["N", 0.3358, 0.9979, 0.557], ["N", 0.1669, 0.1598, 0.5545], ["N", 0.327, 0.5009, 0.5543], ["N", 0.4948, 0.8254, 0.5569], ["N", 0.4954, 0.3346, 0.554], ["N", 0.6669, 0.6681, 0.5533], ["N", 0.8301, 0.9989, 0.5546], ["N", 0.6616, 0.1665, 0.5542], ["N", 0.8308, 0.4952, 0.5535], ["N", 0.9964, 0.8317, 0.554], ["N", 0.0021, 0.3333, 0.5533], ["Ga", 0.1659, 0.6667, 0.5161], ["Ga", 0.3336, 0.9994, 0.5166], ["Ga", 0.1674, 0.1655, 0.5152], ["Ga", 0.3325, 0.5017, 0.5152], ["Ga", 0.4982, 0.8313, 0.5168], ["Ga", 0.4984, 0.3333, 0.5148], ["Ga", 0.6667, 0.6672, 0.5144], ["Ga", 0.8329, 0.9965, 0.5144], ["Ga", 0.6623, 0.166, 0.5142], ["Ga", 0.834, 0.4995, 0.5146], ["Ga", 0.0008, 0.8333, 0.515], ["Ga", 0.0033, 0.3368, 0.5138], ["N", 0.0, 0.5, 0.5019], ["N", 0.1667, 0.8333, 0.5019], ["N", 0.0, 0.0, 0.5019], ["N", 0.1667, 0.3333, 0.5019], ["N", 0.3333, 0.6667, 0.5019], ["N", 0.3333, 0.1667, 0.5019], ["N", 0.5, 0.5, 0.5019], ["N", 0.6667, 0.8333, 0.5019], ["N", 0.5, 0.0, 0.5019], ["N", 0.6667, 0.3333, 0.5019], ["N", 0.8333, 0.6667, 0.5019], ["N", 0.8333, 0.1667, 0.5019], ["Ga", 0.0, 0.5, 0.4624], ["Ga", 0.1667, 0.8333, 0.4624], ["Ga", 0.0, 0.0, 0.4624], ["Ga", 0.1667, 0.3333, 0.4624], ["Ga", 0.3333, 0.6667, 0.4624], ["Ga", 0.3333, 0.1667, 0.4624], ["Ga", 0.5, 0.5, 0.4624], ["Ga", 0.6667, 0.8333, 0.4624], ["Ga", 0.5, 0.0, 0.4624], ["Ga", 0.6667, 0.3333, 0.4624], ["Ga", 0.8333, 0.6667, 0.4624], ["Ga", 0.8333, 0.1667, 0.4624], ["N", 0.1667, 0.6667, 0.4494], ["N", 0.3333, 1.0, 0.4494], ["N", 0.1667, 0.1667, 0.4494], ["N", 0.3333, 0.5, 0.4494], ["N", 0.5, 0.8333, 0.4494], ["N", 0.5, 0.3333, 0.4494], ["N", 0.6667, 0.6667, 0.4494], ["N", 0.8333, 1.0, 0.4494], ["N", 0.6667, 0.1667, 0.4494], ["N", 0.8333, 0.5, 0.4494], ["N", 0.0, 0.8333, 0.4494], ["N", 1.0, 0.3333, 0.4494], ["Ga", 0.1667, 0.6667, 0.4098], ["Ga", 0.3333, 1.0, 0.4098], ["Ga", 0.1667, 0.1667, 0.4098], ["Ga", 0.3333, 0.5, 0.4098], ["Ga", 0.5, 0.8333, 0.4098], ["Ga", 0.5, 0.3333, 0.4098], ["Ga", 0.6667, 0.6667, 0.4098], ["Ga", 0.8333, 1.0, 0.4098], ["Ga", 0.6667, 0.1667, 0.4098], ["Ga", 0.8333, 0.5, 0.4098], ["Ga", 0.0, 0.8333, 0.4098], ["Ga", 1.0, 0.3333, 0.4098], ["N", 0.0, 0.5, 0.3969], ["N", 0.1667, 0.8333, 0.3969], ["N", 0.0, 0.0, 0.3969], ["N", 0.1667, 0.3333, 0.3969], ["N", 0.3333, 0.6667, 0.3969], ["N", 0.3333, 0.1667, 0.3969], ["N", 0.5, 0.5, 0.3969], ["N", 0.6667, 0.8333, 0.3969], ["N", 0.5, 0.0, 0.3969], ["N", 0.6667, 0.3333, 0.3969], ["N", 0.8333, 0.6667, 0.3969], ["N", 0.8333, 0.1667, 0.3969], ["Ga", 0.0, 0.5, 0.3573], ["Ga", 0.1667, 0.8333, 0.3573], ["Ga", 0.0, 0.0, 0.3573], ["Ga", 0.1667, 0.3333, 0.3573], ["Ga", 0.3333, 0.6667, 0.3573], ["Ga", 0.3333, 0.1667, 0.3573], ["Ga", 0.5, 0.5, 0.3573], ["Ga", 0.6667, 0.8333, 0.3573], ["Ga", 0.5, 0.0, 0.3573], ["Ga", 0.6667, 0.3333, 0.3573], ["Ga", 0.8333, 0.6667, 0.3573], ["Ga", 0.8333, 0.1667, 0.3573], ["N", 0.1667, 0.6667, 0.3444], ["N", 0.3333, 1.0, 0.3444], ["N", 0.1667, 0.1667, 0.3444], ["N", 0.3333, 0.5, 0.3444], ["N", 0.5, 0.8333, 0.3444], ["N", 0.5, 0.3333, 0.3444], ["N", 0.6667, 0.6667, 0.3444], ["N", 0.8333, 1.0, 0.3444], ["N", 0.6667, 0.1667, 0.3444], ["N", 0.8333, 0.5, 0.3444], ["N", 0.0, 0.8333, 0.3444], ["N", 1.0, 0.3333, 0.3444], ["H", 0.3333, 1.0, 0.3237], ["H", 0.1667, 0.1667, 0.3237], ["H", 0.3333, 0.5, 0.3237], ["H", 0.5, 0.8333, 0.3237], ["H", 0.6667, 0.6667, 0.3237], ["H", 0.6667, 0.1667, 0.3237], ["H", 0.8333, 0.5, 0.3237], ["H", 0.0, 0.8333, 0.3237], ["H", 1.0, 0.3333, 0.3237], ["Ga", 0.9973, 0.4959, 0.0074], ["Ga", 0.175, 0.8385, 0.0006], ["Ga", 0.9966, 0.0043, 0.999], ["Ga", 0.1751, 0.3373, 0.9991], ["Ga", 0.3437, 0.6667, 0.9926], ["Ga", 0.3224, 0.1495, 0.9963], ["Ga", 0.5068, 0.5038, 0.9969], ["Ga", 0.6734, 0.8377, 0.0095], ["Ga", 0.5071, 0.0067, 0.9985], ["Ga", 0.6624, 0.3335, 0.999], ["Ga", 0.8493, 0.6728, 0.9971], ["Ga", 0.8393, 0.1826, 0.0007], ["N", 0.167, 0.6661, 0.0119], ["N", 0.3422, 0.0018, 0.0136], ["N", 0.1673, 0.1658, 0.012], ["N", 0.3426, 0.5032, 0.0117], ["N", 0.5046, 0.8382, 0.0121], ["N", 0.4912, 0.329, 0.0107], ["N", 0.6769, 0.6694, 0.012], ["N", 0.836, 0.0111, 0.0142], ["N", 0.6682, 0.1715, 0.0134], ["N", 0.8313, 0.5002, 0.0133], ["N", 0.0057, 0.8404, 0.0127], ["N", 0.0113, 0.3376, 0.0153], ["Ga", 0.1691, 0.6687, 0.0522], ["Ga", 0.3352, 0.0018, 0.0524], ["Ga", 0.1679, 0.167, 0.0515], ["Ga", 0.3347, 0.5006, 0.0511], ["Ga", 0.4969, 0.8339, 0.0524], ["Ga", 0.4968, 0.3318, 0.0508], ["Ga", 0.6674, 0.6632, 0.0526], ["Ga", 0.8366, 0.004, 0.0537], ["Ga", 0.666, 0.1669, 0.0523], ["Ga", 0.831, 0.4998, 0.0529], ["Ga", 0.0005, 0.8343, 0.0519], ["Ga", 0.0022, 0.3327, 0.0539], ["N", 0.0, 0.5, 0.0655], ["N", 0.1667, 0.8333, 0.0655], ["N", 0.0, 0.0, 0.0655], ["N", 0.1667, 0.3333, 0.0655], ["N", 0.3333, 0.6667, 0.0655], ["N", 0.3333, 0.1667, 0.0655], ["N", 0.5, 0.5, 0.0655], ["N", 0.6667, 0.8333, 0.0655], ["N", 0.5, 0.0, 0.0655], ["N", 0.6667, 0.3333, 0.0655], ["N", 0.8333, 0.6667, 0.0655], ["N", 0.8333, 0.1667, 0.0655], ["Ga", 0.0, 0.5, 0.105], ["Ga", 0.1667, 0.8333, 0.105], ["Ga", 0.0, 0.0, 0.105], ["Ga", 0.1667, 0.3333, 0.105], ["Ga", 0.3333, 0.6667, 0.105], ["Ga", 0.3333, 0.1667, 0.105], ["Ga", 0.5, 0.5, 0.105], ["Ga", 0.6667, 0.8333, 0.105], ["Ga", 0.5, 0.0, 0.105], ["Ga", 0.6667, 0.3333, 0.105], ["Ga", 0.8333, 0.6667, 0.105], ["Ga", 0.8333, 0.1667, 0.105], ["N", 0.1667, 0.6667, 0.118], ["N", 0.3333, 1.0, 0.118], ["N", 0.1667, 0.1667, 0.118], ["N", 0.3333, 0.5, 0.118], ["N", 0.5, 0.8333, 0.118], ["N", 0.5, 0.3333, 0.118], ["N", 0.6667, 0.6667, 0.118], ["N", 0.8333, 1.0, 0.118], ["N", 0.6667, 0.1667, 0.118], ["N", 0.8333, 0.5, 0.118], ["N", 0.0, 0.8333, 0.118], ["N", 1.0, 0.3333, 0.118], ["Ga", 0.1667, 0.6667, 0.1576], ["Ga", 0.3333, 1.0, 0.1576], ["Ga", 0.1667, 0.1667, 0.1576], ["Ga", 0.3333, 0.5, 0.1576], ["Ga", 0.5, 0.8333, 0.1576], ["Ga", 0.5, 0.3333, 0.1576], ["Ga", 0.6667, 0.6667, 0.1576], ["Ga", 0.8333, 1.0, 0.1576], ["Ga", 0.6667, 0.1667, 0.1576], ["Ga", 0.8333, 0.5, 0.1576], ["Ga", 0.0, 0.8333, 0.1576], ["Ga", 1.0, 0.3333, 0.1576], ["N", 0.0, 0.5, 0.1705], ["N", 0.1667, 0.8333, 0.1705], ["N", 0.0, 0.0, 0.1705], ["N", 0.1667, 0.3333, 0.1705], ["N", 0.3333, 0.6667, 0.1705], ["N", 0.3333, 0.1667, 0.1705], ["N", 0.5, 0.5, 0.1705], ["N", 0.6667, 0.8333, 0.1705], ["N", 0.5, 0.0, 0.1705], ["N", 0.6667, 0.3333, 0.1705], ["N", 0.8333, 0.6667, 0.1705], ["N", 0.8333, 0.1667, 0.1705], ["Ga", 0.0, 0.5, 0.2101], ["Ga", 0.1667, 0.8333, 0.2101], ["Ga", 0.0, 0.0, 0.2101], ["Ga", 0.1667, 0.3333, 0.2101], ["Ga", 0.3333, 0.6667, 0.2101], ["Ga", 0.3333, 0.1667, 0.2101], ["Ga", 0.5, 0.5, 0.2101], ["Ga", 0.6667, 0.8333, 0.2101], ["Ga", 0.5, 0.0, 0.2101], ["Ga", 0.6667, 0.3333, 0.2101], ["Ga", 0.8333, 0.6667, 0.2101], ["Ga", 0.8333, 0.1667, 0.2101], ["N", 0.1667, 0.6667, 0.223], ["N", 0.3333, 1.0, 0.223], ["N", 0.1667, 0.1667, 0.223], ["N", 0.3333, 0.5, 0.223], ["N", 0.5, 0.8333, 0.223], ["N", 0.5, 0.3333, 0.223], ["N", 0.6667, 0.6667, 0.223], ["N", 0.8333, 1.0, 0.223], ["N", 0.6667, 0.1667, 0.223], ["N", 0.8333, 0.5, 0.223], ["N", 0.0, 0.8333, 0.223], ["N", 1.0, 0.3333, 0.223], ["H", 0.3333, 1.0, 0.2437], ["H", 0.1667, 0.1667, 0.2437], ["H", 0.3333, 0.5, 0.2437], ["H", 0.5, 0.8333, 0.2437], ["H", 0.6667, 0.6667, 0.2437], ["H", 0.6667, 0.1667, 0.2437], ["H", 0.8333, 0.5, 0.2437], ["H", 0.0, 0.8333, 0.2437], ["H", 1.0, 0.3333, 0.2437], ["O", 0.1717, 0.8853, 0.9077], ["O", 0.2365, 0.5574, 0.9048], ["Zr", 0.3933, 0.7205, 0.8866], ["O", 0.3743, 0.3922, 0.6547], ["Zr", 0.7041, 0.5132, 0.9412], ["N", 0.6536, 0.3425, 0.9617], ["Ba", 0.1268, 0.4039, 0.6946], ["Zr", 0.8032, 0.942, 0.6905], ["Zr", 0.895, 0.1219, 0.7443], ["N", 0.9476, 0.4332, 0.6069], ["O", 0.0983, 0.6729, 0.7924], ["Ba", 0.606, 0.6799, 0.7585], ["O", 0.3223, 0.8571, 0.6568], ["O", 0.7029, 0.8279, 0.6059], ["N", 0.0047, 0.0505, 0.72], ["Zr", 0.4029, 0.3156, 0.7847], ["Ba", 0.7681, 0.4031, 0.7434], ["O", 0.1305, 0.5561, 0.6578], ["O", 0.5752, 0.7243, 0.8909], ["Zr", 0.3699, 0.9936, 0.9299], ["O", 0.585, 0.392, 0.8518], ["Zr", 0.2577, 0.3984, 0.8307], ["O", 0.3557, 0.1453, 0.6904], ["O", 0.9063, 0.8418, 0.9089], ["O", 0.0659, 0.2223, 0.9071], ["O", 0.7238, 0.0003, 0.7254], ["Ba", 0.6318, 0.8303, 0.9411], ["O", 0.9785, 0.9816, 0.6047], ["O", 0.5614, 0.012, 0.6064], ["O", 0.4832, 0.8102, 0.786], ["Ba", 0.8625, 0.0173, 0.8774], ["Zr", 0.4584, 0.3533, 0.6874], ["O", 0.1541, 0.3045, 0.6026], ["N", 0.3998, 0.818, 0.8509], ["Zr", 0.9477, 0.8099, 0.7314], ["O", 0.0335, 0.2716, 0.6532], ["O", 0.3114, 0.2422, 0.8204], ["O", 0.3079, 0.3329, 0.7147], ["O", 0.163, 0.3241, 0.962], ["Ba", 0.1093, 0.4686, 0.7761], ["O", 0.8231, 0.6382, 0.6021], ["O", 0.7782, 0.082, 0.9215], ["N", 0.8851, 0.677, 0.9589], ["N", 0.6425, 0.4079, 0.6571], ["O", 0.8462, 0.3427, 0.7938], ["Ba", 0.0178, 0.4046, 0.8788], ["Ba", 0.3456, 0.0827, 0.8554], ["O", 0.9251, 0.946, 0.6586], ["Ba", 0.8076, 0.5345, 0.8161], ["O", 0.1611, 0.9139, 0.7297], ["Ba", 0.4933, 0.7341, 0.6391], ["Zr", 0.1172, 0.4346, 0.6251], ["Zr", 0.2185, 0.1171, 0.7222], ["O", 0.3262, 0.4385, 0.7865], ["O", 0.063, 0.6689, 0.8579], ["Zr", 0.7699, 0.6074, 0.684], ["Zr", 0.1697, 0.7308, 0.6356], ["O", 0.6037, 0.4352, 0.7786], ["Ba", 0.5213, 0.0854, 0.6524], ["Ba", 0.3296, 0.3823, 0.9204], ["N", 0.9459, 0.9918, 0.9619], ["Zr", 0.8177, 0.4868, 0.6265], ["N", 0.8685, 0.2522, 0.9652], ["Ba", 0.0471, 0.9997, 0.8049], ["Ba", 0.8217, 0.0966, 0.6228], ["O", 0.5018, 0.5324, 0.602], ["Zr", 0.4965, 0.3848, 0.6232], ["Zr", 0.9759, 0.1732, 0.9435], ["O", 0.9128, 0.627, 0.7143], ["O", 0.2661, 0.9311, 0.8144], ["Zr", 0.2036, 0.7316, 0.8277], ["O", 0.6785, 0.9741, 0.6657], ["O", 0.774, 0.2772, 0.8539], ["O", 0.6502, 0.3529, 0.6032], ["O", 0.3637, 0.1994, 0.6066], ["N", 0.7682, 0.7637, 0.7087], ["N", 0.5147, 0.1553, 0.9045], ["Zr", 0.5939, 0.574, 0.8656], ["O", 0.6136, 0.4784, 0.9026], ["O", 0.5327, 0.0319, 0.96], ["Zr", 0.5431, 0.8183, 0.8234], ["O", 0.8075, 0.6781, 0.8609], ["O", 0.5515, 0.5421, 0.9596], ["O", 0.8057, 0.391, 0.9131], ["O", 0.6941, 0.6897, 0.6547], ["Zr", 0.8494, 0.8007, 0.6275], ["Zr", 0.6598, 0.3235, 0.8828], ["N", 0.2522, 0.0409, 0.9597], ["N", 0.2637, 0.6384, 0.6092], ["O", 0.5828, 0.6622, 0.829], ["O", 0.1389, 0.8357, 0.6059], ["O", 0.3006, 0.1492, 0.7606], ["N", 0.2078, 0.8862, 0.9631], ["O", 0.0641, 0.9594, 0.8561], ["O", 0.4044, 0.8328, 0.9188], ["O", 0.9105, 0.1207, 0.7842], ["O", 0.9517, 0.3158, 0.7346], ["Ba", 0.1598, 0.127, 0.6408], ["O", 0.2414, 0.5685, 0.8234], ["Zr", 0.8499, 0.2036, 0.819], ["Zr", 0.7055, 0.2109, 0.9403], ["Zr", 0.0001, 0.7959, 0.878], ["N", 0.0441, 0.2691, 0.8348], ["O", 0.6197, 0.4673, 0.7116], ["O", 0.3673, 0.4677, 0.8653], ["Zr", 0.0262, 0.8813, 0.943], ["Ba", 0.3188, 0.9021, 0.7667], ["Ba", 0.1405, 0.629, 0.9431], ["O", 0.9293, 0.6658, 0.6508], ["O", 0.8733, 0.7816, 0.7682], ["O", 0.7244, 0.9958, 0.8303]]}, "definitions": "The barrier for holes is the channel's valence edge less the insulator's, and that for electrons is the insulator's conduction edge less the channel's. By our own rule, the glass's valence edge passes over one filled level for every 20 anions, which in oxides usually puts it 0.2 to 0.7 eV under the highest, and with nitrogen can put it further. Its conduction edge passes over up to as many empty levels that are spread over fewer than ten atoms.", "run_times": ["r²SCAN and HSE06 on the channel's crystal (4 atoms): 11 s on 16 vCPUs (Intel Xeon).", "melt, quench and vibrations of the glass with PET-MAD, 6 runs (98 atoms): 1,295 to 1,901 s each on 4 vCPUs (AMD EPYC).", "r²SCAN relaxation of the glass in the DFT code, 6 runs (98 atoms): 271 to 665 s each on 16 vCPUs (Intel Xeon).", "levels of the glass in the DFT code, once with HSE06 and twice with dielectric-dependent PBE0, 6 runs (98 atoms): 406 to 745 s each on 16 vCPUs (Intel Xeon).", "melt and quench of the insulator on the channel with PET-MAD, 10 runs (279 atoms): 541 to 3,741 s each on 16 vCPUs (AMD EPYC, Intel Xeon).", "r²SCAN relaxation of the stack in the DFT code, 10 runs (369 atoms): 505 to 1,598 s each on 16 vCPUs (Intel Xeon)."]}